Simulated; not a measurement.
{"material": "amorphous Si₅₈Ca₁₆Ti₁₅B₁₁ oxide", "nominal_atomic_percent": {"B": 3.95, "Ca": 5.75, "O": 64.09, "Si": 20.83, "Ti": 5.39}, "how_its_cells_were_made": "The learned potential PET-MAD-S 1.6 cooled 6 melts of about 101 atoms (starting temperature 4100 to 4300 K) at 110 to 120 K/ps, with its pressure corrected to DFT's, to 45% of their starting temperature, and then to 300 K in a few ps. VASP, in r²SCAN+rVV10 without spin, then relaxed each glass's atoms and volume at 0 K. Springs kept the hot anions from pairing. So fast a quench leaves more disorder than a real glass has, and the composition may really crystallise or unmix.", "cell": "Number 3 of 6. One cell's values scatter about the glass's.", "atoms_in_the_cell": {"B": 4, "Ca": 6, "O": 64, "Si": 21, "Ti": 5}, "structure": {"method": "A learned potential's quench, last relaxed in r²SCAN+rVV10 by our DFT code.", "cubic_cell_side_angstrom": 11.537, "positions_angstrom": {"B": [[8.08, 9.52, 0.25], [7.85, 2.25, 3.34], [4.77, 0.43, 11.18], [9.46, 9.93, 2.29]], "Ca": [[9.9, 4.58, 3.44], [6.35, 4.97, 2.05], [3.87, 7.38, 0.76], [8.38, 8.31, 8.15], [5.16, 1.83, 2.62], [10.52, 0.77, 4.4]], "O": [[0.73, 10.54, 6.88], [11.48, 9.28, 0.64], [6.2, 5.9, 5.98], [2.55, 4.53, 9.32], [7.93, 5.79, 3.38], [5.61, 7.8, 7.73], [4.12, 9.06, 2.42], [6.43, 7.94, 4.16], [2.48, 5.29, 4.32], [3.63, 11.17, 10.94], [10.62, 10.68, 2.56], [5.99, 0.02, 10.78], [7.18, 2.92, 2.39], [2.16, 9.04, 10.74], [10.43, 5.94, 7.81], [11.51, 5.38, 2.21], [4.46, 6.47, 2.97], [3.59, 10.32, 4.52], [1.1, 0.51, 3.87], [5.53, 0.0, 5.83], [4.5, 1.52, 0.37], [10.81, 8.65, 7.44], [11.42, 7.74, 10.03], [7.76, 10.49, 5.0], [3.07, 0.16, 6.81], [8.51, 7.99, 5.69], [5.3, 8.25, 10.41], [10.29, 9.86, 5.26], [10.28, 0.44, 6.54], [3.73, 1.46, 4.61], [11.51, 5.36, 5.37], [2.07, 2.31, 10.74], [10.63, 3.44, 6.85], [0.91, 4.62, 11.37], [7.88, 1.09, 6.54], [2.18, 2.47, 1.96], [7.62, 7.1, 9.79], [1.73, 6.71, 7.97], [7.78, 0.64, 8.94], [1.03, 0.13, 0.85], [9.15, 2.4, 3.67], [1.99, 4.38, 6.73], [4.12, 5.67, 7.59], [1.82, 11.19, 9.1], [6.41, 9.96, 8.65], [4.47, 3.91, 3.01], [9.27, 10.44, 7.86], [8.99, 5.23, 5.68], [7.01, 1.26, 4.03], [0.17, 3.43, 9.23], [0.97, 1.61, 7.57], [1.64, 9.74, 2.59], [7.38, 8.41, 0.57], [4.09, 7.51, 5.61], [3.43, 0.17, 2.25], [5.87, 6.3, 0.35], [2.67, 5.32, 1.66], [1.41, 7.07, 0.57], [8.1, 10.02, 10.51], [8.98, 9.04, 3.2], [1.05, 3.11, 4.58], [3.79, 9.53, 8.76], [9.93, 1.64, 8.61], [8.82, 10.23, 1.15]], "Si": [[7.06, 0.36, 5.4], [1.11, 5.52, 1.15], [3.15, 10.28, 2.91], [5.25, 8.85, 8.89], [3.48, 5.14, 3.06], [1.39, 4.53, 5.24], [1.44, 3.68, 10.18], [0.46, 10.43, 1.69], [10.64, 10.3, 6.82], [11.19, 2.47, 8.05], [3.96, 0.1, 5.47], [1.63, 0.14, 7.55], [2.59, 5.32, 7.91], [7.09, 11.01, 9.72], [2.83, 10.23, 9.86], [6.66, 7.38, 11.0], [0.78, 8.28, 11.24], [10.34, 4.99, 6.5], [8.84, 9.3, 4.8], [8.98, 0.61, 7.73], [4.99, 6.69, 6.69]], "Ti": [[2.11, 1.84, 3.71], [2.5, 1.29, 0.67], [0.03, 7.29, 8.27], [4.75, 8.04, 3.98], [7.64, 6.44, 4.97]]}}, "density": {"method": "The volume that VASP's r²SCAN+rVV10 gave after the learned potential's quench.", "known_error": "It was 4% from the measured density (root mean square) in 45 oxide glasses and dense films.", "caution": "Some of these results are doubtful; see the notes after them.", "g_per_cm3": 2.31, "notes_on_the_results": {"caution": ["In this cell, 8.8% of the volume lies over 2.2 Å from any atom, where another cell of this glass has 3%. Such holes can put the density, the conductivity and the dielectric constants far under a dense film's."]}}, "thermal_conductivity": {"method": "Calculated by the harmonic theory of Allen and Feldman, in r²SCAN+rVV10 without spin, by our plane-wave PAW DFT code. That relaxed the cell's atoms again at its volume, to 0.003 eV/Å, and found its force constants by perturbation theory, at 500 eV and Γ. They were interpolated to 4×4×4 wavevectors, with the long-ranged forces of the Born charges. A mode's diffusivity sums its couplings to the others by the heat flux, and we gave that sum's delta function a Gaussian's standard deviation of 1.4 meV, which is four spacings of the lower half of the modes. The modes have Bose–Einstein statistics, and the structure is frozen at every temperature. Anharmonicity, the long free paths of sound waves, any electrons' heat and a film's interfaces are left out.", "known_error": "It usually reads low, and it failed its check on films. For about 55 bulk oxide glasses at room temperature, it gave a median 0.8 of the measured value, and 0.65 to 1.1 for eight in ten. About a quarter of those were measured as diffusivities, which we multiplied by our own heat capacities. For 19 oxide and nitride films the median was 0.8 too, but that range was 0.5 to 1.6, and it predicted the changes between one laboratory's films no better than assuming none. In–Zn and In–Ga–Zn oxides read 0.45 to 0.75, and no oxide of Hf or Zr could be checked. Other temperatures are nearly unchecked, and the cold values can be much lower still, as Si₃N₄'s was at 100 K.", "at_300_k_w_per_m_k": 0.717, "along_x_y_and_z_at_300_k_w_per_m_k": [0.758, 0.676, 0.719], "by_temperature_w_per_m_k": {"100 K": 0.377, "150 K": 0.512, "200 K": 0.603, "250 K": 0.668, "300 K": 0.717, "400 K": 0.784, "500 K": 0.826, "600 K": 0.854}}, "dielectric_response": {"method": "Perturbation theory in r²SCAN+rVV10 by our DFT code, on a shifted 2×2×2 mesh, with the ions' part from the harmonic modes at Γ. One soft mode can dominate that part in a cell.", "known_error": "These weren't themselves checked against measurements. In 356 oxide cells both constants were a median 2% above those of a method in VASP, whose static constant erred by about 25% against measured oxides. That one was 1.6 to 1.8 times too high for five of nine films with much La or Zr, and only 0.4 to 0.6 of the four highest measured constants, those of Nb₂O₅, SrTa₂O₆, LaLuO₃ and a bismuth borate.", "electronic_dielectric_constant": 2.4, "static_dielectric_constant": 5.5, "mean_born_charges_e": {"B": 2.21, "Ca": 2.31, "O": -1.74, "Si": 3.34, "Ti": 3.67}}, "run_times": ["r²SCAN+rVV10 relaxation, perturbation theory with a field and Allen–Feldman sums in our DFT code (100 atoms): 602 s on 16 vCPUs (AMD EPYC)."]}